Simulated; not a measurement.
{"formula": "Zn4As2Se", "space_group": "Cmcm", "property": "orbital make-up of the electronic states", "method": {"name": "r²SCAN, with Löwdin's projections of the states", "program": "our DFT code", "known_error": "In our tests on 61 crystals, our DFT code and VASP agreed within 0.05 eV on a centre and 1 point on a share nine times in ten, but another choice of orbitals often changes a share by 10 to 60% of itself, and typically moves a centre by 0.1 eV, or by 0.3 for an early metal's d and 0.7 for a metal's p."}, "notes": ["Our DFT code projects the states on free atoms' orbitals, made orthogonal by Löwdin's method, and our own script averages over energy, so counts and shares are approximate.", "A shell's centre is the mean energy of the middle 80% of its filled states, over all its element's atoms, and its marks are the means around their 10% and 90% points. Its count includes its share of the bonds, so a formally empty shell has one too.", "In our tests against measurement (in arXiv:1505.05245 and arXiv:2007.11150), r²SCAN put the d states of Zn and Cd 1.6 to 3.2 eV too high.", "Energies are from the valence-band top, and states are counted down to −17 eV. A shell may have gaps between its marks, so its centre is a mean and needn't be a level. Weight in a distant band can pull a mark far out, and the centre too.", "The shares of the highest filled and the lowest empty state are means over any states that are degenerate with them. Those within 0.3 eV can differ, since a flatter band nearby can outweigh that state.", "These states are calculated without spin–orbit coupling, which would split Se 4p."], "caution": "Some of these results are doubtful; see the notes after them.", "values": {"filled_shells": {"Zn 3d": {"electrons_per_atom": 10.0, "centre_eV": -7.31, "lower_mark_eV": -7.6, "upper_mark_eV": -6.9}, "As 4s": {"electrons_per_atom": 1.8, "centre_eV": -11.05, "lower_mark_eV": -11.9, "upper_mark_eV": -6.1}, "As 4p": {"electrons_per_atom": 4.7, "centre_eV": -2.74, "lower_mark_eV": -6.1, "upper_mark_eV": -0.9}, "Se 4p": {"electrons_per_atom": 5.1, "centre_eV": -3.33, "lower_mark_eV": -6.2, "upper_mark_eV": -1.3}}, "shares_within_0.3_eV_of_the_valence_band_top_percent": {"As 4p": 76, "Se 4p": 13, "Zn 3d": 6, "the rest": 5}, "shares_within_0.3_eV_of_the_conduction_band_bottom_percent": {"As 4p": 10, "As 4s": 7, "Se 4p": 5, "Zn 3d": 1, "the rest": 78}, "shares_of_the_highest_filled_state_percent": {"As 4p": 79, "Se 4p": 11, "Zn 3d": 7, "the rest": 3}, "shares_of_the_lowest_empty_state_percent": {"As 4s": 8, "As 4p": 6, "Se 4p": 3, "Zn 3d": 1, "the rest": 83}}, "structure": {"cell": {"a": 6.636, "b": 11.193, "c": 7.981}, "sites": [["Zn", "8f", 0, 0.2187, 0.0043], ["Zn", "8g", 0.2437, 0.9915, 0.25], ["As", "4a", 0, 0, 0], ["As", "4c", 0, 0.336, 0.25], ["Se", "4c", 0, 0.6641, 0.25]], "relaxed_in": "r²SCAN", "starting_structure": "a calculated one from the Alexandria database"}, "ground_state": {"method": "r²SCAN", "program": "our DFT code", "energy_above_hull_meV_per_atom": 99, "magnetic_order": "none"}, "notes_on_the_results": {"notes": ["The rest of the states lies in shells that aren't named, such as most elements' outer s, or in no orbital, as between the atoms. At the conduction-band bottom it is so large that the named shells are a poor description. Most metals' empty p shells aren't projected on, so their neighbours' counts and shares take in part of that weight.", "The remaining notes are on the crystal's structure and ground state.", "At its size, the gap in r²SCAN is typically 20 to 40% too narrow, by our tests, and can be under half the real one."]}, "run_times": {"this_property": ["Our DFT code, r²SCAN single point with density of states (14 atoms, 100 k-points, 700-point k-mesh for the density of states): 25 s on 16 vCPUs (AMD EPYC)."]}}